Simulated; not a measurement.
{"formula": "Cs2TlI5", "space_group": "I4mm", "property": "refractive index and optical absorption", "method": {"name": "r²SCAN+rVV10 by independent particles, moved to HSE06's gap, without excitons, local fields, phonons or spin–orbit coupling", "program": "dft", "known_error": "In our tests on 54 crystals with direct gaps over 1.2 eV, it missed the refractive index measured below the gap by 3% on average, while Abbe numbers were about a quarter too high, and absorption near the edge was often only half the measured."}, "notes": ["If p, d or f levels of Tl and I form a band edge, spin–orbit coupling mixes them, which can shrink the spread between polarisations.", "The onsets share the error of HSE06's gap. In our tests on 150 semiconductors to which it gave 1 to 4 eV, HSE06 missed the measured gap by 0.3 eV on average, and was up to about 1 eV too narrow in ionic ones."], "caution": "Some of these results are doubtful; see the notes after them.", "structure": {"cell": {"a": 8.732, "c": 10.544}, "sites": [["Cs", "4b", 0, 0.5, 0], ["Tl", "2a", 0, 0, 0.2011], ["I", "2a", 0, 0, 0.9331], ["I", "8c", 0.2343, 0.2343, 0.2544]], "relaxed_in": "r²SCAN+rVV10", "starting_structure": "a calculated one from the Alexandria database"}, "values": {"refractive_index_at_long_wavelengths": 2.19, "electronic_permittivity": 4.81, "refractive_index_at_589_nm": 2.57, "refractive_index_at_589_nm_by_polarisation": {"across c": 2.58, "along c": 2.55}, "birefringence_at_long_wavelengths": 0.246, "birefringence_at_589_nm": 0.032, "abbe_number": null, "onset_of_direct_absorption_at_1_per_μm_eV": 1.42, "onset_above_band_gap_eV": 0.27, "onset_of_direct_absorption_at_10_per_μm_eV": 1.92, "direct_absorption_at_589_nm_per_μm": 20, "efficiency_of_an_ideal_solar_cell_0.5_μm_thick_by_direct_absorption_percent": 24.9}, "ground_state": {"method": "r²SCAN+rVV10", "program": "dft", "energy_above_hull_meV_per_atom": 54, "magnetic_order": "none"}, "notes_on_the_results": {"notes": ["Every transition is moved up by 0.47 eV, which makes the least direct gap 1.42 eV, as in HSE06. The band gap in HSE06 is 1.15 eV, and without phonons nothing is absorbed between the two.", "The transition across r²SCAN+rVV10's least direct gap, at Γ, is allowed: its Kane energy 2|p|²/m is 2.55 eV, as a mean over polarisations (3.8 across c and 0.00 along c). That is summed over the 2 transitions within about 0.03 eV of the lowest.", "Some polarisation reaches 1 per μm at 1.42 eV, and at 1.69 eV all of them do, a spread of 0.27 eV. By axis, it is first reached at 1.42 eV across c and 1.69 eV along c.", "Up to 8 eV, the mean ε₂, smoothed by 0.1 eV, has peaks of 4.0 at 2.1 eV, 1.5 at 3.6 eV, 2.7 at 4.4 eV and 5.3 at 6.8 eV.", "Light of 589 nm lies above the direct gap, so the index there is the real part of a complex one, which we haven't tested and which can change fast with the wavelength. The mean index doesn't rise from 656 nm to 486, where it is 2.56 and 1.81, so it has no Abbe number.", "Sunlight (AM1.5G) offers 42.6 mA/cm² above the band gap of 1.15 eV, of which a film 500 nm thick on a mirror, with no reflection at its front, absorbs 32.0 by direct transitions. With only the radiative loss of a perfect absorber with that gap, a film's efficiency would be 24.9%.", "Spin–orbit coupling, which is left out, narrows the least direct gap by 0.27 eV, and may move the onsets by as much.", "The remaining notes are on the crystal's structure and ground state.", "At its size, the gap in r²SCAN+rVV10 is typically 20 to 40% too narrow, by our tests, and can be under half the real one."]}, "run_times": {"this_property": ["HSE06 single point with band energies (8 atoms, 45 k-points, bands at 4 k-points): 27 s on 16 vCPUs (AMD EPYC).", "r²SCAN+rVV10 single point with independent-particle optics (8 atoms, 5×5×5 k-mesh, 124 bands, k·p interpolation between the k-points): 1.7 min on 4 vCPUs (Intel Xeon).", "r²SCAN+rVV10 single point with independent-particle optics (8 atoms, 5×5×5 k-mesh, 1 k-point for the optics, 17 empty bands): 85 s on 4 vCPUs (Intel Xeon).", "Together these used 20 vCPU-minutes."]}}